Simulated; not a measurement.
{"formula": "C15H10Cl2O", "space_group": "P-1", "property": "doping limits", "method": {"name": "r²SCAN+rVV10 supercells of the charged native defects, at one k-point, corrected for their size, and set against HSE06's band edges", "program": "VASP 6.6.1, with our DFT code for the band edges and the permittivity, and pydefect 0.10.1 for the correction", "known_error": "Where two crystals' limits differed by 0.75 eV or more, the one with the lower value had reached the higher measured carrier density in 26 of 26 p-type pairs, mostly against three oxides, and 36 of 47 n-type ones, and in wide gaps the limits can be too hopeful by 0.7 eV or more."}, "notes": ["A limit is the Fermi level at which the first of these native defects costs nothing, and says nothing of whether a dopant dissolves or is shallow. The growth may be as rich in Cl as the element is at 0 K, and isn't limited by the hot gas.", "The remaining notes are on the crystal's structure and ground state.", "In a crystal of molecules, the gap in r²SCAN+rVV10 was typically 35 to 45% narrower than by G₀W₀ in our tests."], "caution": "Some of these results are doubtful; see the notes after them.", "structure": {"cell": {"a": 5.83, "b": 7.149, "c": 14.552, "alpha": 102, "beta": 95.1, "gamma": 93.11}, "sites": [["C", "2i", -0.0008, 0.206, 0.4623], ["C", "2i", 0.0163, 0.0714, 0.2918], ["C", "2i", 0.0684, 0.6373, 0.3773], ["C", "2i", 0.0838, 0.0309, 0.7951], ["C", "2i", 0.1025, 0.519, 0.2084], ["C", "2i", 0.114, 0.903, 0.6309], ["C", "2i", 0.152, 0.7069, 0.4679], ["C", "2i", 0.1977, 0.5436, 0.3025], ["C", "2i", 0.2217, 0.4368, 0.1338], ["C", "2i", 0.3099, 0.1116, 0.8071], ["C", "2i", 0.3416, 0.9827, 0.642], ["C", "2i", 0.4161, 0.477, 0.3202], ["C", "2i", 0.4365, 0.0878, 0.7297], ["C", "2i", 0.4381, 0.3744, 0.1539], ["C", "2i", 0.465, 0.6089, 0.7535], ["H", "2i", 0.0666, 0.4318, 0.8063], ["H", "2i", 0.1118, 0.3432, 0.6426], ["H", "2i", 0.1476, 0.4189, 0.0614], ["H", "2i", 0.1921, 0.134, 0.3009], ["H", "2i", 0.3332, 0.7016, 0.491], ["H", "2i", 0.2988, 0.664, 0.7401], ["H", "2i", 0.3849, 0.1904, 0.8759], ["H", "2i", 0.3884, 0.8485, 0.2614], ["H", "2i", 0.445, 0.9654, 0.583], ["H", "2i", 0.4928, 0.4909, 0.3922], ["O", "2i", 0.2112, 0.222, 0.4779], ["Cl", "2i", 0.0729, 0.9393, 0.1074], ["Cl", "2i", 0.4094, 0.7295, 0.9381]], "relaxed_in": "r²SCAN+rVV10", "starting_structure": "a measured one from the Crystallography Open Database"}, "values": {"host_band_gap_eV": 2.96, "p_type_limit_above_valence_band_eV": 1.67, "n_type_limit_below_conduction_band_eV": -0.02, "growth_for_these_limits": "the only one that competing phases leave"}, "ground_state": {"method": "r²SCAN+rVV10", "program": "our DFT code", "energy_above_hull_meV_per_atom": 218, "magnetic_order": "none"}, "notes_on_the_results": {"notes": ["The limits are from vacancies of C, H, O and Cl; interstitial C, H, O and Cl; the antisites C on H, C on O, C on Cl, H on C, H on O, H on Cl, O on C, O on H, O on Cl, Cl on C, Cl on H and Cl on O. Of the sites of C and H, only three each were calculated. Net charges are in brackets, with any spin. The elements' usual charges are no guide here, so each is taken with its electrons paired at growing charges of both signs, up to one that is too great for it, and beyond 4 only as far as its ions' full charges lead. Unpaired electrons are tried where one of those states has a level for them. A listed state needn't be the defect's stable one anywhere in the gap, and at a high charge may include carriers that the host traps beside it. A defect that rebuilds its bonds in a way that wasn't calculated may cost less, which would make a limit too hopeful. The supercell has 112 atoms, and its images lie 9.0 Å apart. There, at one mean-value k-point, away from Γ, VASP relaxed 367 defect structures with PBEsol, and then, with r²SCAN+rVV10, each defect's best at each charge that it held. A relaxation stops, often at its first step in the second functional, once it is predicted to gain under 4 meV more in the first or 8 meV in the second, and that gain is counted. One that runs out of steps may have up to 50 meV left. The size correction (after Kumagai and Oba) uses a static permittivity of 2.7 to 5.0 by axis.", "Aligned by the mean electrostatic potential, HSE06's valence-band top lies 0.33 eV below r²SCAN+rVV10's, and its conduction-band bottom 0.37 eV above r²SCAN+rVV10's, whose gap is 2.26 eV with the supercell's settings. The chemical potentials are bounded by the crystal's competing phases, calculated in our DFT code with r²SCAN+rVV10 at 0 K, and by H₂ and O₂ at 1000 K and 1 bar, with free energies from CODATA and the NIST-JANAF tables. Any lower form of its own formula is ignored. These energies put the crystal 218 meV per atom above its competing phases of other formulas, so it is taken as level with them, which narrows the chemical potentials' range or fixes them. No growth is in equilibrium with so unstable a crystal. Its own atoms' chemical potentials are on average 0.22 eV higher than those that are used, and one element's may be many times that, which could shift a limit either way.", "p-type limit: 1.67 eV, counted from the valence-band top into the gap. With the Fermi level there, H on O (+) costs nothing. This is with chemical potentials, counted from the elements at 0 K, of 0.00 eV for C, −0.32 eV for H, −2.93 eV for O and −0.94 eV for Cl, in equilibrium with elemental C, solid CH₄ from the Materials Project, solid HCl from the Materials Project and solid (H₃O)Cl from the Materials Project. By these energies the crystal can't form from H₂ and O₂ at 1000 K and 1 bar (−0.71 eV for H and −1.10 eV for O).", "In that growth, with the Fermi level at the valence-band top, the formation energies, in the order in which the donors would pin it, are −1.67 eV for H on O (+), −1.38 eV for Cl on O (+), −1.04 eV for interstitial H (+), 1.08 eV for H on C (+), 2.27 eV for interstitial C (2+), 1.14 eV for interstitial C (+, spin 1/2), 2.55 eV for Cl on C (2+, spin 1/2), 2.55 eV for C on O (2+), 1.40 eV for interstitial Cl (+), 1.58 eV for the H vacancy (+), 4.90 eV for Cl on C (3+), 2.05 eV for O on H (+), 2.31 eV for the Cl vacancy (+), 2.37 eV for C on O (+, spin 1/2), 4.90 eV for O on C (2+), 2.63 eV for O on Cl (+), 6.07 eV for interstitial O (2+), 3.24 eV for C on H (+), 3.35 eV for Cl on C (+), 4.07 eV for O on C (+, spin 1/2), 4.30 eV for C on Cl (+) and 4.47 eV for interstitial O (+, spin 1/2). Where a defect costs more at a greater charge, by these energies it never takes that charge with the Fermi level in the gap. For the C vacancy (2+), the O vacancy (2+), a lower form of interstitial C (2+), a lower form of interstitial Cl (+), a lower form of C on H (+), a lower form of O on C (2+) and a lower form of Cl on C (+) there is only a rough estimate from PBEsol, by which each would pin the Fermi level later. H on O (+) has 1 C at 1.09 Å, where O had 1 C at 1.23 Å, and lies 0.5 Å off the site.", "n-type limit: −0.02 eV, counted from the conduction-band bottom into the gap, and so inside the band. Only with the Fermi level there would H on C (−) cost nothing. In a gap this wide, the error in that edge leaves it open whether n-type doping is hindered. This is in the same growth.", "In that growth, with the Fermi level at the conduction-band bottom, the formation energies, in the order in which the acceptors would pin it, are 0.02 eV for H on C (−), 0.05 eV for H on O (−), 0.19 eV for interstitial H (−), 0.21 eV for Cl on O (−), 0.82 eV for the C vacancy (2−), 0.70 eV for interstitial Cl (−), 0.73 eV for the C vacancy (−, spin 1/2), 0.99 eV for O on Cl (−), 1.43 eV for O on H (−), 3.21 eV for O on C (2−), 1.81 eV for the H vacancy (−), 1.89 eV for the O vacancy (−, spin 1/2), 1.98 eV for O on C (−, spin 1/2), 2.50 eV for Cl on C (−), 2.52 eV for the Cl vacancy (−), 5.24 eV for interstitial C (2−), 3.09 eV for C on O (−, spin 1/2), 4.20 eV for interstitial C (−, spin 1/2), 4.80 eV for C on H (−) and 6.02 eV for C on Cl (−). Where a defect costs more at a greater charge, by these energies it never takes that charge with the Fermi level in the gap. For a lower form of O on C (2−) there is only a rough estimate from PBEsol, by which it would pin the Fermi level later. H on C (−) has 1 C at 1.12 Å, where C had 2 C at 1.39 Å (of which 1 C is now 2.12 Å away), and lies 0.9 Å off the site, and one H atom has moved 1.9 Å off its site.", "HSE06 often falls short in a gap this wide. DD-RSH-CAM, a hybrid whose exact exchange follows the crystal's screening in r²SCAN, puts the band edges 4.2 eV apart, by our DFT code and without spin–orbit coupling. In oxides that is often 0.5 eV or more too wide. With its edges in place of HSE06's, the same defects would give a p-type limit of 2.25 eV. In our tests on four oxides and nitrides, published n-type limits lay within about 0.2 eV of DD-RSH-CAM's, and three p-type ones between the two hybrids'.", "The C vacancy (4+), the C vacancy (3+), the H vacancy (3+), the H vacancy (2+), the O vacancy (4+), the O vacancy (3+), the Cl vacancy (3+), the Cl vacancy (2+), interstitial C (4+), interstitial C (3+), interstitial H (3+), interstitial H (2+), interstitial O (4+), interstitial O (3+), interstitial Cl (3+), interstitial Cl (2+), C on H (3+), C on H (2+), C on O (4+), C on O (3+), C on Cl (3+), C on Cl (2+), H on C (3+), H on C (2+), H on O (3+), H on O (2+), H on Cl (2+), H on Cl (+), O on C (4+), O on C (3+), O on H (3+), O on H (2+), O on Cl (3+), O on Cl (2+), Cl on H (2+), Cl on H (+), Cl on O (3+) and Cl on O (2+) are left out, since each doesn't hold that charge here, and takes electrons from the valence band or from distant atoms. The C vacancy (4−), the C vacancy (3−), the H vacancy (3−), the H vacancy (2−), the O vacancy (2−), the Cl vacancy (3−), the Cl vacancy (2−), interstitial C (4−), interstitial H (3−), interstitial H (2−), interstitial O (2−), interstitial O (−), interstitial Cl (3−), interstitial Cl (2−), C on H (3−), C on H (2−), C on O (2−), C on Cl (3−), C on Cl (2−), H on C (3−), H on C (2−), H on O (3−), H on Cl (2−), H on Cl (−), O on C (4−), O on H (3−), O on H (2−), O on Cl (3−), O on Cl (2−), Cl on C (3−), Cl on C (2−), Cl on H (2−), Cl on H (−), Cl on O (3−) and Cl on O (2−) are left out, since each doesn't hold that charge here, and gives electrons to the conduction band or to distant atoms. Whether a defect holds a charge was tested only in PBEsol or r²SCAN, so a state that is left out might be held with the Fermi level between r²SCAN's band edge and HSE06's. The n-type limit lies beyond r²SCAN's own band edge, so such a state could pin the Fermi level sooner. One of the runs for Cl on C (3+) gave no usable energy, so a cheaper form may have been missed. A hole or an electron in a wide orbital that is made of a band's own states is taken to move with that band's edge from r²SCAN to HSE06. The formation energies above include that change, which is 0.65 eV for interstitial C (2+), 0.33 eV for interstitial C (+, spin 1/2), 0.65 eV for interstitial O (2+), 0.65 eV for O on Cl (+), 0.65 eV for Cl on C (3+), 0.37 eV for the O vacancy (−, spin 1/2), 0.73 eV for interstitial C (2−), 0.37 eV for interstitial C (−, spin 1/2), 0.73 eV for C on Cl (−), 0.73 eV for H on O (−), 0.73 eV for O on C (2−), 0.73 eV for Cl on C (−) and 0.73 eV for Cl on O (−)."]}, "run_times": {"this_property": ["Our DFT code, r²SCAN single point, 2 runs (56 atoms): 6 s (24 k-points) and 15 s (72 k-points) on 16 vCPUs (AMD EPYC).", "Our DFT code, r²SCAN single point with band energies, 3 runs (56 atoms): from 8 s (24 k-points, bands at 22 k-points) to 24 s (24 k-points, bands at 54 k-points) on 16 vCPUs, summing to 49 s.", "Our DFT code, HSE06 single point with band energies (56 atoms, 24 k-points, bands at 2 k-points): 7.2 min on 32 vCPUs (Intel Xeon).", "Our DFT code, r²SCAN DFPT Γ-point phonons, permittivity and Born charges with their ground state (56 atoms, 32 k-points, further k-points of its own for the field's response): 6.3 min on 16 vCPUs (Intel Xeon).", "pydefect, finite-size charge corrections, 410 runs: 2 to 5 s each on 4 vCPUs, summing to 18 min.", "Our DFT code, r²SCAN DFPT permittivity and Born charges with their ground state (56 atoms, 32 k-points, further k-points of its own for the field's response): 43 s on 16 vCPUs (Intel Xeon).", "Our DFT code, RPA@r²SCAN dielectric matrix at one q-point with its ground state (56 atoms, 2 k-points, 2,458 empty bands, 100 eV screening cutoff): 3.1 min on 16 vCPUs (Intel Xeon).", "Our DFT code, DD-RSH-CAM single point (56 atoms, 24 k-points): 4.5 min on 32 vCPUs (Intel Xeon).", "Our DFT code, DD-RSH-CAM's screened stand-in single point with band energies (56 atoms, 24 k-points, bands at 2 k-points): 4.3 min on 32 vCPUs (Intel Xeon).", "Its runs, timed or not, include those on the perfect crystal, and any on an element, but not those behind its hull of competing phases."]}}